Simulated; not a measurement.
{"formula": "La3ZnAlS7", "space_group": "P6_3", "property": "phonon spectrum", "method": {"name": "harmonic phonons by finite displacements in r²SCAN", "program": "The DFT code for the forces and phonopy 4.13 for the interpolation, with our own scripts for the force constants and sums", "known_error": "In our tests of r²SCAN on insulators without moments, the highest optical frequency at Γ, without any longitudinal shift, was typically 1.3% from the measured one (91 crystals) and the entropy at 298 K 1.2% (62), with nine in ten within about 6 and 4%, but one soft polar mode was 30% too low."}, "notes": ["The force constants are from frozen waves at 4 distinct wavevectors, on a superlattice that is at least 12 Å across.", "The LO–TO splitting is from Born charges and ε∞ found by perturbation theory with r²SCAN.", "The optical frequencies at Γ are without the shift of the longitudinal modes.", "The sums over the modes are given whether or not the crystal survives to each temperature, and leave out anharmonicity and thermal expansion.", "An instability between the calculated wavevectors could be missed, as could a weak one to a uniform strain.", "The Debye temperature is that of a Debye spectrum with the same mean frequency, and can lie far from the usual one, which rests on the sound waves.", "The dispersion's lines are in the reciprocal axes of the conventional cell, and run from Γ up to the wave that doubles the primitive cell. A point with * is interpolated, which is least sure for the lowest branches, and can make a real mode imaginary. At ζ = 0 the longitudinal modes have their shift for that direction.", "The remaining notes are on the crystal's structure and ground state.", "A crystal with this formula and space group has been made, but this one began from another, predicted structure, and needn't have the same arrangement of atoms.", "The gap in r²SCAN is typically 20 to 30% too narrow, by our tests."], "structure": {"cell": {"a": 10.273, "c": 6.124}, "sites": [["La", "6c", 0.1381, 0.3753, 0], ["Zn", "2a", 0, 0, 0.0659], ["Al", "2b", "1/3", "2/3", 0.419], ["S", "2b", "1/3", "2/3", 0.7825], ["S", "6c", 0.0931, 0.2487, 0.5348], ["S", "6c", 0.1036, 0.5829, 0.2726]], "relaxed_in": "r²SCAN", "starting_structure": "a calculated one from the Alexandria database"}, "values": {"has_imaginary_modes": false, "highest_frequency_cm-1": 486, "optical_frequencies_at_gamma_cm-1": [45, 59, 71, 71, 76, 76, 82, 85, 85, 89, 98, 98, 101, 101, 110, 111, 111, 122, 122, 133, 138, 138, 138, 150, 150, 151, 152, 152, 168, 174, 181, 181, 190, 190, 193, 193, 194, 195, 205, 211, 211, 213, 213, 220, 226, 229, 229, 240, 240, 260, 260, 264, 280, 284, 284, 311, 327, 346, 346, 349, 351, 353, 353, 421, 421, 437, 437, 466, 470], "highest_longitudinal_frequency_at_gamma_cm-1": 486, "frequencies_at_zone_boundary_cm-1": {"M": [39, 45, 47, 48, 57, 69, 74, 75, 78, 82, 84, 88, 89, 91, 92, 98, 104, 105, 105, 113, 113, 125, 132, 135, 137, 142, 150, 150, 152, 155, 164, 168, 170, 180, 185, 187, 191, 193, 194, 197, 198, 201, 209, 212, 213, 217, 219, 223, 233, 234, 250, 255, 260, 263, 269, 282, 284, 299, 315, 327, 339, 346, 347, 354, 355, 357, 421, 434, 438, 442, 467, 469], "A": [56, 56, 56, 56, 63, 63, 70, 70, 75, 75, 84, 84, 98, 98, 104, 104, 108, 108, 115, 115, 116, 116, 122, 122, 142, 142, 147, 147, 159, 159, 166, 166, 175, 175, 183, 183, 184, 184, 191, 191, 209, 209, 217, 217, 217, 217, 218, 218, 236, 236, 240, 240, 273, 273, 273, 273, 278, 278, 319, 319, 346, 346, 346, 346, 355, 355, 428, 428, 429, 429, 483, 483], "L": [57, 57, 61, 61, 67, 67, 70, 70, 81, 81, 86, 86, 89, 89, 96, 96, 109, 109, 115, 115, 118, 118, 124, 124, 146, 146, 147, 147, 159, 159, 168, 168, 175, 175, 180, 180, 184, 184, 195, 195, 202, 202, 209, 209, 217, 217, 225, 225, 239, 239, 243, 243, 267, 267, 274, 274, 280, 280, 320, 320, 344, 344, 346, 346, 357, 357, 429, 429, 430, 430, 482, 482]}, "dispersion_cm-1": {"(ζ, 0, 0)": {"ζ = 0": [0, 0, 0, 45, 59, 71, 71, 76, 76, 82, 85, 85, 89, 98, 99, 101, 101, 110, 111, 111, 122, 122, 133, 138, 138, 142, 150, 150, 151, 153, 168, 168, 174, 181, 181, 190, 190, 193, 194, 194, 195, 205, 211, 211, 213, 214, 220, 226, 229, 240, 240, 260, 260, 264, 270, 280, 284, 297, 311, 327, 346, 346, 349, 351, 353, 358, 421, 437, 437, 441, 466, 470], "ζ = 1/4*": [25, 27, 42, 48, 58, 67, 71, 74, 75, 81, 83, 87, 89, 94, 97, 101, 103, 106, 108, 111, 121, 124, 133, 135, 137, 142, 149, 150, 153, 153, 165, 168, 172, 181, 184, 188, 190, 193, 194, 196, 196, 204, 210, 211, 213, 215, 219, 224, 230, 238, 245, 258, 260, 263, 270, 281, 284, 298, 313, 327, 342, 346, 347, 354, 354, 358, 421, 435, 437, 442, 466, 470], "ζ = 1/2": [39, 45, 47, 48, 57, 69, 74, 75, 78, 82, 84, 88, 89, 91, 92, 98, 104, 105, 105, 113, 113, 125, 132, 135, 137, 142, 150, 150, 152, 155, 164, 168, 170, 180, 185, 187, 191, 193, 194, 197, 198, 201, 209, 212, 213, 217, 219, 223, 233, 234, 250, 255, 260, 263, 269, 282, 284, 299, 315, 327, 339, 346, 347, 354, 355, 357, 421, 434, 438, 442, 467, 469]}, "(ζ, ζ, 0)": {"ζ = 0": [0, 0, 0, 45, 59, 71, 71, 76, 76, 82, 85, 85, 89, 98, 99, 101, 101, 110, 111, 111, 122, 122, 133, 138, 138, 142, 150, 150, 151, 153, 168, 168, 174, 181, 181, 190, 190, 193, 194, 194, 195, 205, 211, 211, 213, 214, 220, 226, 229, 240, 240, 260, 260, 264, 270, 280, 284, 297, 311, 327, 346, 346, 349, 351, 353, 358, 421, 437, 437, 441, 466, 470], "ζ = 1/3*": [40, 49, 54, 54, 60, 60, 63, 77, 77, 85, 85, 88, 91, 93, 93, 98, 104, 104, 110, 113, 113, 117, 133, 135, 135, 147, 147, 148, 153, 153, 163, 169, 169, 181, 186, 186, 191, 191, 194, 197, 200, 200, 210, 211, 211, 217, 221, 226, 230, 230, 256, 256, 257, 265, 265, 284, 284, 299, 315, 327, 341, 341, 352, 352, 356, 356, 421, 436, 436, 442, 468, 468], "ζ = 1/2": [39, 45, 47, 48, 57, 69, 74, 75, 78, 82, 84, 88, 89, 91, 92, 98, 104, 105, 105, 113, 113, 125, 132, 135, 137, 142, 150, 150, 152, 155, 164, 168, 170, 180, 185, 187, 191, 193, 194, 197, 198, 201, 209, 212, 213, 217, 219, 223, 233, 234, 250, 255, 260, 263, 269, 282, 284, 299, 315, 327, 339, 346, 347, 354, 355, 357, 421, 434, 438, 442, 467, 469]}, "(0, 0, ζ)": {"ζ = 0": [0, 0, 0, 47, 59, 71, 71, 76, 76, 82, 85, 85, 89, 98, 98, 101, 101, 110, 111, 111, 122, 122, 138, 138, 138, 139, 150, 150, 153, 153, 163, 174, 181, 181, 190, 190, 193, 193, 194, 194, 203, 211, 211, 213, 213, 214, 220, 226, 229, 229, 240, 240, 260, 260, 280, 282, 284, 284, 311, 328, 346, 346, 350, 351, 353, 353, 421, 421, 437, 437, 470, 486], "ζ = 1/4*": [35, 36, 51, 61, 64, 65, 65, 71, 71, 78, 81, 81, 88, 101, 103, 104, 104, 105, 110, 112, 122, 122, 134, 139, 142, 144, 147, 152, 152, 156, 159, 173, 174, 176, 184, 186, 187, 189, 191, 193, 209, 211, 212, 214, 215, 216, 219, 224, 232, 233, 238, 247, 259, 269, 276, 278, 282, 282, 314, 325, 345, 346, 350, 350, 353, 353, 423, 424, 434, 434, 476, 486], "ζ = 1/2": [56, 56, 56, 56, 63, 63, 70, 70, 75, 75, 84, 84, 98, 98, 104, 104, 108, 108, 115, 115, 116, 116, 122, 122, 142, 142, 147, 147, 159, 159, 166, 166, 175, 175, 183, 183, 184, 184, 191, 191, 209, 209, 217, 217, 217, 217, 218, 218, 236, 236, 240, 240, 273, 273, 273, 273, 278, 278, 319, 319, 346, 346, 346, 346, 355, 355, 428, 428, 429, 429, 483, 483]}}, "density_of_states": {"bin_width_cm-1": 25, "percent_of_modes": [0, 2, 9, 10, 10, 7, 8, 11, 10, 6, 5, 4, 2, 5, 4, 0, 1, 5, 1, 2]}, "mean_frequency_cm-1": 202, "mean_frequency_by_element_cm-1": {"La": 104, "Zn": 156, "Al": 336, "S": 231}, "debye_temperature_of_the_mean_frequency_K": 388, "widest_gap_cm-1": 63, "branch_groups": [{"branches": 58, "range_cm-1": [0, 299], "kinetic_energy_percent": {"S": 57, "La": 31}}, {"branches": 2, "range_cm-1": [311, 328], "kinetic_energy_percent": {"S": 99}}, {"branches": 6, "range_cm-1": [339, 358], "kinetic_energy_percent": {"S": 77, "Zn": 22}}, {"branches": 4, "range_cm-1": [421, 442], "kinetic_energy_percent": {"Al": 59, "S": 40}}, {"branches": 2, "range_cm-1": [466, 486], "kinetic_energy_percent": {"Al": 63, "S": 37}}], "zero_point_energy_meV_per_atom": 37.6, "vibrational_free_energy_meV_per_atom": {"50 K": 37, "100 K": 34, "200 K": 16, "298 K": -11, "600 K": -137, "1000 K": -362}, "vibrational_entropy_J_per_K_mol_atoms": {"50 K": 3.3, "100 K": 10.3, "200 K": 22.3, "298 K": 31.0, "600 K": 47.5, "1000 K": 60.1}, "isochoric_heat_capacity_J_per_K_mol_atoms": {"50 K": 6.4, "100 K": 13.9, "200 K": 20.5, "298 K": 22.7, "600 K": 24.3, "1000 K": 24.7}, "isochoric_specific_heat_at_298_K_J_per_g_K": 0.371, "mean_on_site_force_constant_N_per_m": {"La": 109, "Zn": 138, "Al": 212, "S": 117}, "rms_displacement_along_one_axis_at_298_K_Å": {"La": 0.093, "Zn": 0.116, "Al": 0.091, "S": 0.097}, "rms_displacement_along_one_axis_at_0_K_Å": {"La": 0.038, "Zn": 0.049, "Al": 0.051, "S": 0.053}, "rms_displacement_by_axis_at_298_K_Å": {"La": {"c": 0.101, "perpendicular to c": 0.088}, "Zn": {"c": 0.149, "perpendicular to c": 0.096}, "Al": {"c": 0.083, "perpendicular to c": 0.095}, "S": {"c": 0.103, "perpendicular to c": 0.093}}}, "ground_state": {"method": "r²SCAN", "program": "dft", "energy_above_hull_meV_per_atom": 7, "magnetic_order": "none"}, "notes_on_the_results": {"notes": ["The zone's boundary is listed only where a wave doubles the cell. The softest mode there has 54% of its kinetic energy on Zn, 26% on La and 19% on S. Zn moves furthest."]}, "run_times": {"this_property": ["r²SCAN single point (24 atoms, 72 k-points): 1.8 min on 4 vCPUs (Intel Xeon).", "r²SCAN single point, 108 runs: from 22 s (24 atoms, 72 k-points) to 91 s (48 atoms, 36 k-points) on 16 vCPUs, summing to 90 min.", "r²SCAN DFPT permittivity and Born charges with their ground state (24 atoms, 45 k-points, further k-points of its own for the field's response): 27 s on 16 vCPUs (AMD EPYC).", "phonopy, phonon spectrum and thermal properties from given force constants (24 atoms): 5 s on 4 vCPUs (AMD EPYC).", "phonopy, phonon density of states from given force constants (24 atoms): 3 s on 4 vCPUs (AMD EPYC).", "phonopy, phonon dispersion from given force constants (24 atoms): 2 s on 4 vCPUs (AMD EPYC).", "Together these used 24 vCPU-hours."]}}